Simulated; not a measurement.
{"formula": "Cu3V2O8", "space_group": "P2_1/c", "property": "Raman spectrum", "method": {"name": "harmonic modes at Γ, from force constants by displacements in r²SCAN, and Raman tensors by perturbation theory in PBEsol, with Placzek's formula for a powder's areas at 532 nm and 300 K, off resonance", "program": "The DFT code, with our own scripts for the modes, their symmetries and their areas", "known_error": "In our tests on 11 magnets with a gap, ten of them with a U, half of 62 measured Raman lines were met within 1.2%, and nine in ten within 3.8%."}, "notes": ["Strongest means of largest area. Widths aren't calculated, and a narrow line may stand taller.", "At third order the DFT code takes a magnet only in a GGA without a U, whose gap is usually far too narrow, and the response may then be several times too large.", "Only a few kinds of bond are examined in naming a mode's motion, so it may also stretch others.", "Scattering by magnons is left out.", "The remaining notes are on the crystal's structure and ground state.", "r²SCAN can choose the wrong magnetic order, or give one to a crystal that really has none."], "caution": "Some of these results are doubtful; see the notes after them.", "values": {"lines_allowed_by_symmetry": 36, "strongest_line_cm-1": null, "strongest_line_percent_of_area": null, "strongest_line_efficiency_1e-9_per_cm_per_sr": null, "total_efficiency_1e-9_per_cm_per_sr": null, "lines": [{"frequency_cm-1": 95, "symmetry": "Ag", "area_percent_of_strongest": null, "kinetic_energy_and_motion": "Cu 89%"}, {"frequency_cm-1": 106, "symmetry": "Bg", "area_percent_of_strongest": null, "kinetic_energy_and_motion": "Cu 77%, O 16%"}, {"frequency_cm-1": 113, "symmetry": "Ag", "area_percent_of_strongest": null, "kinetic_energy_and_motion": "O 50%, V 34%, Cu 16%; shifts VO₄ groups"}, {"frequency_cm-1": 150, "symmetry": "Bg", "area_percent_of_strongest": null, "kinetic_energy_and_motion": "Cu 36%, V 33%, O 31%"}, {"frequency_cm-1": 152, "symmetry": "Ag", "area_percent_of_strongest": null, "kinetic_energy_and_motion": "Cu 52%, O 27%, V 20%"}, {"frequency_cm-1": 163, "symmetry": "Bg", "area_percent_of_strongest": null, "kinetic_energy_and_motion": "O 51%, V 44%; shifts VO₄ groups"}, {"frequency_cm-1": 170, "symmetry": "Ag", "area_percent_of_strongest": null, "kinetic_energy_and_motion": "O 56%, Cu 41%"}, {"frequency_cm-1": 172, "symmetry": "Bg", "area_percent_of_strongest": null, "kinetic_energy_and_motion": "O 49%, Cu 42%"}, {"frequency_cm-1": 185, "symmetry": "Bg", "area_percent_of_strongest": null, "kinetic_energy_and_motion": "Cu 45%, O 37%, V 18%"}, {"frequency_cm-1": 189, "symmetry": "Ag", "area_percent_of_strongest": null, "kinetic_energy_and_motion": "O 63%, V 25%"}, {"frequency_cm-1": 213, "symmetry": "Bg", "area_percent_of_strongest": null, "kinetic_energy_and_motion": "O 84%; turns VO₄ groups"}, {"frequency_cm-1": 214, "symmetry": "Ag", "area_percent_of_strongest": null, "kinetic_energy_and_motion": "O 46%, Cu 29%, V 25%"}, {"frequency_cm-1": 233, "symmetry": "Ag", "area_percent_of_strongest": null, "kinetic_energy_and_motion": "O 78%, V 18%"}, {"frequency_cm-1": 236, "symmetry": "Bg", "area_percent_of_strongest": null, "kinetic_energy_and_motion": "O 89%; turns VO₄ groups"}, {"frequency_cm-1": 258, "symmetry": "Ag", "area_percent_of_strongest": null, "kinetic_energy_and_motion": "O 70%, V 30%"}, {"frequency_cm-1": 275, "symmetry": "Bg", "area_percent_of_strongest": null, "kinetic_energy_and_motion": "O 56%, V 30%"}, {"frequency_cm-1": 317, "symmetry": "Ag", "area_percent_of_strongest": null, "kinetic_energy_and_motion": "O 90%; bends VO₄ groups"}, {"frequency_cm-1": 331, "symmetry": "Bg", "area_percent_of_strongest": null, "kinetic_energy_and_motion": "O 54%, Cu 26%, V 20%"}, {"frequency_cm-1": 364, "symmetry": "Bg", "area_percent_of_strongest": null, "kinetic_energy_and_motion": "O 92%; bends VO₄ groups"}, {"frequency_cm-1": 367, "symmetry": "Ag", "area_percent_of_strongest": null, "kinetic_energy_and_motion": "O 92%; bends VO₄ groups"}, {"frequency_cm-1": 391, "symmetry": "Ag", "area_percent_of_strongest": null, "kinetic_energy_and_motion": "O 82%; bends VO₄ groups"}, {"frequency_cm-1": 413, "symmetry": "Ag", "area_percent_of_strongest": null, "kinetic_energy_and_motion": "O 73%, Cu 18%; stretches Cu–O"}, {"frequency_cm-1": 414, "symmetry": "Bg", "area_percent_of_strongest": null, "kinetic_energy_and_motion": "O 75%, Cu 16%; bends VO₄ groups"}, {"frequency_cm-1": 421, "symmetry": "Bg", "area_percent_of_strongest": null, "kinetic_energy_and_motion": "O 86%; bends VO₄ groups"}, {"frequency_cm-1": 435, "symmetry": "Ag", "area_percent_of_strongest": null, "kinetic_energy_and_motion": "O 71%, Cu 17%; bends VO₄ groups"}, {"frequency_cm-1": 459, "symmetry": "Bg", "area_percent_of_strongest": null, "kinetic_energy_and_motion": "O 78%; bends VO₄ groups"}, {"frequency_cm-1": 489, "symmetry": "Ag", "area_percent_of_strongest": null, "kinetic_energy_and_motion": "O 94%; stretches Cu–O"}, {"frequency_cm-1": 500, "symmetry": "Bg", "area_percent_of_strongest": null, "kinetic_energy_and_motion": "O 93%; bends VO₄ groups"}, {"frequency_cm-1": 671, "symmetry": "Ag", "area_percent_of_strongest": null, "kinetic_energy_and_motion": "O 65%, V 35%; stretches V–O antisymmetrically"}, {"frequency_cm-1": 721, "symmetry": "Bg", "area_percent_of_strongest": null, "kinetic_energy_and_motion": "O 79%, V 21%; stretches V–O"}, {"frequency_cm-1": 774, "symmetry": "Ag", "area_percent_of_strongest": null, "kinetic_energy_and_motion": "O 78%, V 22%; stretches V–O antisymmetrically"}, {"frequency_cm-1": 793, "symmetry": "Bg", "area_percent_of_strongest": null, "kinetic_energy_and_motion": "O 75%, V 25%; stretches V–O antisymmetrically"}, {"frequency_cm-1": 810, "symmetry": "Ag", "area_percent_of_strongest": null, "kinetic_energy_and_motion": "O 67%, V 32%; stretches V–O antisymmetrically"}, {"frequency_cm-1": 825, "symmetry": "Bg", "area_percent_of_strongest": null, "kinetic_energy_and_motion": "O 71%, V 29%; stretches V–O antisymmetrically"}, {"frequency_cm-1": 871, "symmetry": "Ag", "area_percent_of_strongest": null, "kinetic_energy_and_motion": "O 91%; stretches V–O"}, {"frequency_cm-1": 873, "symmetry": "Bg", "area_percent_of_strongest": null, "kinetic_energy_and_motion": "O 85%, V 15%; stretches V–O"}], "optical_modes_by_where_symmetry_allows_them": {"Raman": "18Ag + 18Bg", "infrared": "20Au + 19Bu"}, "mean_electronic_permittivity_in_PBEsol": null}, "structure": {"cell": {"a": 6.226, "b": 7.924, "c": 6.445, "beta": 110.22}, "sites": [["Cu", "2a", 0, 0, 0], ["Cu", "4e", 0.263, 0.2434, 0.3946], ["V", "4e", 0.2543, 0.6168, 0.1466], ["O", "4e", 0.0242, 0.7375, 0.5474], ["O", "4e", 0.2314, 0.0103, 0.8596], ["O", "4e", 0.248, 0.0045, 0.4322], ["O", "4e", 0.4938, 0.224, 0.2636]], "relaxed_in": "r²SCAN", "starting_structure": "a measured one from the Crystallography Open Database"}, "ground_state": {"method": "r²SCAN", "program": "dft", "energy_above_hull_meV_per_atom": 1, "magnetic_order": "antiferromagnetic"}, "notes_on_the_results": {"notes": ["The program's own bound on the numerical error of the Raman tensors, in PBEsol, stayed over a quarter of their largest entry on the meshes that were tried. So the lines' areas, the permittivity and any longitudinal frequency are unsettled, and nothing that rests on them counts as a value.", "By the unsettled areas, the line of largest area, at 774 cm⁻¹ and of symmetry Ag, has an efficiency of 63184 × 10⁻⁹ per cm and steradian, and 35% of the area of all the lines. Together, they have 179974 × 10⁻⁹ per cm and steradian.", "In the vibration at 774 cm⁻¹, with the largest move of an atom taken as 0.1 Å, the first-order changes of length include −0.05 to +0.12 Å for V–O (1.67 to 1.78 Å long, and changing most at 1.75) and −0.07 to +0.02 Å for Cu–O (1.90 to 1.97 Å long, and changing most at 1.95).", "For the three strongest lines by the unsettled areas, the sites with at least 15% of the kinetic energy are: O2 (43%), O1 (30%) and V (22%) in the Ag line at 774 cm⁻¹; O3 (54%) and O4 (25%) in the Ag line at 871 cm⁻¹; O2 (52%), V (25%) and O1 (17%) in the Bg line at 793 cm⁻¹. An element's sites are numbered in the structure's order.", "The Raman tensors hadn't settled with the k-points and the real-space grids. The DFT code bounds their error by 82% of the largest entry, and a strength goes as their square.", "With a least direct gap of only 0.34 eV in PBEsol, the Raman strengths are rough, and in our test a gap of 1.2 eV gave ZnO the wrong strongest line. They grow fast as a gap narrows, so any error in the gap shows in them, and a laser of 2.33 eV that is near the real gap, or above it, gives other strengths, by resonance.", "A separate calculation of its harmonic spectrum, by frozen waves, found no imaginary mode at its own wavevectors.", "The remaining notes are on the crystal's structure and ground state.", "Without a U, the gap in r²SCAN of a compound with moments on an open d shell can be several times too narrow."]}, "run_times": {"this_property": ["r²SCAN finite-difference Γ-point phonons with their ground state (26 atoms, 90 k-points, spin-polarised): 35 min on 16 vCPUs (AMD EPYC).", "PBEsol single point, 2 runs (26 atoms, spin-polarised): 11 s (45 k-points) and 36 s (144 k-points) on 16 vCPUs.", "PBEsol DFPT Raman tensors and χ⁽²⁾ with their ground state (26 atoms, 48 k-points, 288-point k-mesh for the field's response in a reduced basis, spin-polarised): 3.0 h on 32 vCPUs (AMD EPYC).", "PBEsol DFPT Raman tensors and χ⁽²⁾ with their ground state, out of memory (26 atoms, 100 k-points, 800-point k-mesh for the field's response in a reduced basis, spin-polarised): 20 min on 32 vCPUs (Intel Xeon).", "PBEsol single point with band energies, 3 runs (26 atoms, 144 k-points, spin-polarised): from 33 s (bands at 45 k-points) to 70 s (bands at 228 k-points) on 16 vCPUs (AMD EPYC), summing to 2.4 min.", "Together these used 117 vCPU-hours."]}}